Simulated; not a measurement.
{"formula": "La2OSeF2", "space_group": "R-3m", "property": "point defect", "of": {"defect": "F vacancy", "site": ["F", "6c", 0, 0, 0.348]}, "method": {"name": "HSE06 supercell at one k-point, with the atoms held where r²SCAN left them after a search in PBEsol, and corrected for its size", "program": "VASP 6.6.1, with our DFT code for the band gap and the permittivities, and pydefect 0.10.1 for the correction", "known_error": "Seven anion vacancies' levels were 0.5 eV from measured ones on average."}, "notes": ["The remaining notes are on the crystal's structure and ground state.", "The gap in r²SCAN is typically 20 to 30% too narrow, by our tests."], "caution": "Some of these results are doubtful; see the notes after them.", "values": {"host_band_gap_eV": 3.76, "stable_charges": null, "transition_levels": [{"charges": "+1/-1", "above_valence_band_eV": null, "below_conduction_band_eV": null}]}, "structure": {"cell": {"a": 4.154, "c": 44.643}, "sites": [["La", "6c", 0, 0, 0.1332], ["La", "6c", 0, 0, 0.2934], ["O", "6c", 0, 0, 0.1862], ["Se", "6c", 0, 0, 0.4207], ["F", "6c", 0, 0, 0.0358], ["F", "6c", 0, 0, 0.348]], "relaxed_in": "r²SCAN", "starting_structure": "a calculated one from the Open Quantum Materials Database"}, "ground_state": {"method": "r²SCAN", "program": "our DFT code", "energy_above_hull_meV_per_atom": 16, "magnetic_order": "none"}, "notes_on_the_results": {"notes": ["Charges from +1 to −1 were calculated, in a supercell of 84 atoms whose images lie 11.0 Å apart. There, at one mean-value k-point, away from Γ, VASP relaxed seven defect structures with PBEsol, and then, with r²SCAN, the best at each charge that the defect held. A relaxation stops, often at its first step in the second functional, once it is predicted to gain under 4 meV more in the first or 8 meV in the second, and that gain is counted. One that runs out of steps may have up to 50 meV left. The size correction (after Kumagai and Oba) uses a static permittivity of 15.7 to 15.9 by axis. Of two sites it is on the one that is lowest at a charge of +1, by 0.02 eV in PBEsol. Its other charges were started only there, and on another site its levels may differ.", "VASP then ran HSE06 on two of the defect's structures and on the perfect cell, with the atoms held. Those are the states that were stable in r²SCAN or might become so, and the hybrid hasn't tested any other charge. The valence-band top is the perfect cell's highest level, moved by r²SCAN's step from its k-point to the true top, and the gap of 3.8 eV is HSE06's by our DFT code.", "As the Fermi level rises through the gap, the defect's charge seems to go from +1 to −1. (+1/−1) isn't settled: at a charge of 0, the search for a trapped electron found only one that has at most a quarter of its orbital on any one atom, and whose depth this method can't give. Such a carrier can still be a small polaron that one atom shares with its neighbours. By r²SCAN or r²SCAN+rVV10, with the self-interaction taken out, most that we examined had over two thirds of their orbital on seven atoms. Whatever that state's energy, the charges +1 and −1 cross 3.44 eV above the valence-band top and 0.32 eV below the conduction-band bottom, so the donor level is at least that deep. The charge of −1 may not be stable at all, since the state at a charge of 0 may lie lower.", "Counting from the valence-band top, the study from r²SCAN's energies, in the same gap, has (+1/−1) unsettled at 3.26 eV. Not all of that study's levels are settled.", "At a charge of +1, its 4 nearest La (at first 2.44 to 2.65 Å away) move about 0.15 Å outwards, and its 6 nearest F (at first 2.58 to 2.73 Å away) move about 0.25 Å inwards. At a charge of −1, its 4 nearest La (at first 2.44 to 2.65 Å away) move about 0.05 Å inwards, and its 6 nearest F (at first 2.58 to 2.73 Å away) move by under 0.05 Å on average.", "Much of the conduction-band bottom lies on La, whose 4f levels r²SCAN misplaces, so the defect's levels are less sure than usual.", "HSE06 often makes so wide a gap too narrow, by a few tenths of an eV or, in the widest, by over 2 eV, so levels may lie further from one edge or both than is given, and one just inside the true gap may be missed.", "The remaining notes are on the crystal's structure and ground state.", "The crystal lies 16 meV per atom above another structure of this formula, one from OQMD in space group P6_3/m."]}, "run_times": {"this_property": ["Our DFT code, r²SCAN single point (12 atoms, 49 k-points): 5 s on 4 vCPUs (AMD EPYC).", "Our DFT code, HSE06 single point with band energies (12 atoms, 25 k-points, bands at 3 k-points): 45 s on 16 vCPUs (AMD EPYC).", "Our DFT code, r²SCAN single point with band energies (12 atoms, 100 k-points, bands at 4 k-points): 11 s on 4 vCPUs (AMD EPYC).", "Our DFT code, r²SCAN DFPT Γ-point phonons, permittivity and Born charges with their ground state (12 atoms, 49 k-points, further k-points of its own for the field's response): 29 s on 16 vCPUs (AMD EPYC).", "pydefect, finite-size charge corrections, 13 runs: 2 to 6 s each on 4 vCPUs, summing to 35 s.", "Its runs, timed or not, include those on the perfect crystal, and the semilocal search for the defect's structures."]}}